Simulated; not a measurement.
{"formula": "MnPd8Sb2", "space_group": "Imm2", "property": "magnetic ground state among collinear orders", "method": {"name": "r²SCAN", "program": "dft", "known_error": "On metals of V to Ni other than oxides and halides in our tests, it told rightly whether a magnet has a net moment or is an antiferromagnet in 82 of 96, made strong magnets' net moments 14% too large on average, and gave moments to 13 of 22 that have no magnetic order. Its competing phases and elements may have used any of our builds. Put on one zero, their energies agreed within 0.13 meV per atom in nine of ten, but about one magnetic run in fifty ended in another state."}, "notes": ["The moments are spins alone, and a site's is that within a sphere whose radius is about 0.4 of its atom's shortest bond.", "A label such as Pd1 counts that element's sites, in the structure's order.", "The values with spin–orbit coupling rest on a further run, with no atom moved and the spins started along c. All the others leave it out.", "Plain r²SCAN's moments in the antiferromagnetic metals that we tested were about right where the measured ones are large, but 1 to 2 μB too high where those are about 2 μB or less. Plain r²SCAN also gives moments, small or large, to many metals that have no magnetic order."], "caution": "Some of these results are doubtful; see the notes after them.", "values": {"magnetic_order": "antiferromagnetic", "kind_of_order_is_decided_in_this_method": true, "net_moment_μB_per_formula_unit": 0.0, "site_moments_μB": {"Mn": [4.29, -4.29], "Pd1": [0.05, -0.05], "Pd3": [0.04, -0.04]}, "with_spin_orbit": {"sizes_of_spin_moments_μB": {"Mn": 4.29}}, "without_it_on_the_same_k_points": {"sizes_of_spin_moments_μB": {"Mn": 4.29}}, "list_of_orders": [{"order": "the ground state's order (spins opposed in all of the Mn–Mn pairs at 4.37 Å, all at 6.42 Å and half at 7.52 Å)", "energy_meV_per_magnetic_atom": -8.9}, {"order": "spins opposed in none of the Mn–Mn pairs at 4.37 Å, all at 6.42 Å and half at 7.52 Å", "energy_meV_per_magnetic_atom": -4.7}, {"order": "spins opposed in none of the Mn–Mn pairs at 4.37 Å, none at 6.42 Å and all at 7.52 Å", "energy_meV_per_magnetic_atom": -2.5}, {"order": "parallel spins", "energy_meV_per_magnetic_atom": 0}]}, "structure": {"cell": {"a": 4.372, "b": 12.868, "c": 6.419}, "sites": [["Mn", "2a", 0, 0, 0], ["Pd", "2a", 0, 0, 0.4158], ["Pd", "2b", 0, 0.5, 0.204], ["Pd", "4d", 0, 0.157, 0.7262], ["Pd", "4d", 0, 0.1992, 0.2274], ["Pd", "4d", 0, 0.3658, 0.515], ["Sb", "4d", 0, 0.3476, 0.9397]], "relaxed_in": "r²SCAN", "starting_structure": "a calculated one from the Alexandria database"}, "ground_state": {"method": "r²SCAN", "program": "dft", "energy_above_hull_meV_per_atom": 66}, "notes_on_the_results": {"notes": ["By their coarse meshes of k-points, the list's energies can be several meV off.", "Spins are opposed in all of the Mn–Mn pairs at 4.37 Å. The spins form alternating (101) layers, 3.6 Å apart.", "This is the lowest state found from five collinear starts. The list's distances and energies, per Mn, are from rougher runs with fewer k-points, on the structure relaxed from parallel spins. With the full k-points, and relaxed only where that promised a gain, this state lies 7.0 meV per Mn below parallel spins. Relaxing this order promised next to no gain, so its structure is the one to which the parallel start relaxed. The list leaves out further states, from +0.4 up."]}}